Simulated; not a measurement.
{"formula": "Mg6CoVO8", "space_group": "P4/mmm", "property": "band gap", "method": {"name": "HSE06, without phonons or spin–orbit coupling", "program": "dft", "known_error": "In our tests on 44 magnetic insulators of 3d metals, HSE06 missed the measured gap, mostly an edge of absorption, by 0.7 eV on average, and was usually too wide."}, "notes": ["HSE06 can hold up moments and open a false gap in a compound that is really a metal, as many with one d electron or a mixed valence are.", "The remaining notes are on the crystal's structure and ground state.", "r²SCAN+U can choose the wrong magnetic order, or give one to a crystal that really has none."], "caution": "The crystal's structure or ground state is in some doubt; see the notes after the results.", "structure": {"cell": {"a": 4.235, "c": 8.453}, "sites": [["Mg", "1a", 0, 0, 0], ["Mg", "1b", 0, 0, 0.5], ["Mg", "4i", 0, 0.5, 0.2484], ["Co", "1c", 0.5, 0.5, 0], ["V", "1d", 0.5, 0.5, 0.5], ["O", "2e", 0, 0.5, 0.5], ["O", "2f", 0, 0.5, 0], ["O", "2g", 0, 0, 0.25], ["O", "2h", 0.5, 0.5, 0.2478]], "relaxed_in": "r²SCAN+U (U = 2.3 eV on Co and 1 eV on V)", "starting_structure": "a calculated one from the Materials Project"}, "values": {"band_gap_eV": 2.27, "gap_type": null, "least_direct_gap_eV": null, "sizes_of_the_largest_moments_within_atomic_spheres_μB": {"Co": 2.59, "V": 2.19}}, "ground_state": {"method": "r²SCAN+U", "program": "dft", "energy_above_hull_meV_per_atom": 71, "band_gap_eV": 1.15, "magnetic_order": "antiferromagnetic"}, "notes_on_the_results": {"notes": ["Whether the gap is direct is left open, since the calculated cell, of 32 atoms, is nearly 16 copies of a smaller one, whose bands it folds together.", "The remaining notes are on the crystal's structure and ground state.", "The lowest calculated mixture of competing phases rests on the fitted energy of Co, with which that metal's compounds are usually off by 0.1 eV for each of its atoms, and seldom by over 0.3. Alloys and other metal-rich compounds of Co are left out in r²SCAN+U, and one of them might lower the mixture."]}, "run_times": {"this_property": ["HSE06 single point with band energies (32 atoms, 24 k-points, bands at 4 k-points, spin-polarised): 71 s on 16 vCPUs (AMD EPYC)."]}}